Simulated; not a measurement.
{"title": "S in place of Si, by its depth in Si(001)-2×1, strained by +3.0% in its plane", "sort": "surface segregation", "process": "epitaxy on Si from the vapour, or its doping, pretreatment or contamination", "equation": "S (deep) + Si (shallow) → S (shallow) + Si (deep)", "surface": "Si(001)-2×1, strained by +3.0% in its plane: rows of dimers, eight to a cell. It is clean.", "series": [{"series": "surface segregation, as the dopant changes (crystal: Si; face: (001)-2×1; cover: none; strain: strained by +3.0% in its plane)", "what_changes": "the dopant", "here": "S"}, {"series": "surface segregation, as the strain changes (dopant: S; crystal: Si; face: (001)-2×1; cover: none)", "what_changes": "the strain", "here": "strained by +3.0% in its plane"}, {"series": "surface segregation, as the cover changes (dopant: S; crystal: Si; face: (001)-2×1; strain: strained by +3.0% in its plane)", "what_changes": "the cover", "here": "none"}], "method": {"slab": "The slab has 14 atomic layers, and was built, before its strain, at the bulk's r²SCAN+rVV10 lattice constants. Its lowest two layers are held, as is the underside's ending of H. The top's reconstruction and cover were chosen, and weren't tested against others. The dopant was relaxed from the lattice's sites, and from those with four neighbours in the lattice also with one bond stretched. No other form, such as an interstitial, was searched for. For this record DFT relaxed all but the 64 held atoms of the slab's 256 (Si₂₂₃H₃₂S), in a periodic cell of 15.84 by 15.84 Å at 90° (2.51 nm²) that is 30 Å high.", "dft": "Plane-wave PAW DFT in our DFT code, with a cutoff of 510 eV (around which the plane waves fade out), the single k-point (0.25, 0.25), Gaussian smearing of 0.02 eV and a dipole correction. Structures were converged on r²SCAN+rVV10's own forces, to 0.03 eV/Å unless a doubt says otherwise, by our optimiser, in which a learned potential only chooses the next point. Each energy is then a single point with a search for lower electronic states, magnetic ones included. The values in HSE06-D3(BJ), rev-vdW-DF2 and RPBE are such single points on r²SCAN+rVV10's structures, and not those methods' own minima or saddles. RPBE has no dispersion term, so can put a state that dispersion binds, as it does a large adsorbed molecule, far too high.", "search": "Each slab was relaxed by DFT from the built lattice, with no search for rebuilt forms, so a lower form may exist."}, "known_errors": ["This sort of step missed our check against measurements. Against 6 measured segregation enthalpies on Si(001) and Ge(001), r²SCAN+rVV10 was off by 0.29 eV on average (53% of their mean size), and too low in 4. On the same structures the error was 0.30 eV (53%) in HSE06-D3(BJ), 0.26 eV (47%) in rev-vdW-DF2, 0.28 eV (51%) in RPBE. Of 9 differences over 0.3 eV between those cases, r²SCAN+rVV10 had the right sign in 8, and was off by 0.39 eV (72%) on average. The references are all one laboratory's, from growth that may not have reached equilibrium, and no compound was checked.", "On our structures, mostly of non-metals, VASP's single points repeated 133 of r²SCAN+rVV10's barriers to 0.008 eV on average (1% of their mean size), and 159 reaction energies to 0.012 eV (1%). A finer k-mesh moved such values by under 0.01 eV on average (under 1%), and by 0.17 eV at most.", "Segregation energies can depend more on the k-mesh than that average, where the dopant gives a carrier. A dopant can also give its carrier to the surface's own states, and its energy then needn't have levelled off by the deep reference's layer.", "Energies are electronic ones, extrapolated to no smearing, with no zero-point, thermal or entropy terms and no spin–orbit coupling. They hold for this slab and coverage, and the slab's size wasn't varied for this case."], "doubts": ["Some of these results are doubtful; see the notes after them."], "values": [{"quantity": "segregation energy to the top atomic layer", "definition": "The neutral slab's energy with the S atom there, less that with it in the ninth atomic layer, so it's negative where the shallower site is favoured. There is one S atom to 251 Å² of the face, so neither state is the dilute bulk's.", "eV": {"r²SCAN+rVV10": -2.82, "HSE06-D3(BJ)": -2.9, "rev-vdW-DF2": -2.64, "RPBE": -2.71}, "agreement": "The slab's 3 methods with dispersion agree on the sign, and span 0.26 eV, or 9% of r²SCAN+rVV10's value. RPBE, without dispersion, has the same sign as r²SCAN+rVV10."}, {"quantity": "segregation energy to the second atomic layer", "definition": "As for the value before, at this site.", "eV": {"r²SCAN+rVV10": -1.5, "HSE06-D3(BJ)": -1.27, "rev-vdW-DF2": -1.12, "RPBE": -1.27}, "agreement": "The slab's 3 methods with dispersion agree on the sign, and span 0.38 eV, or 25% of r²SCAN+rVV10's value. RPBE, without dispersion, has the same sign as r²SCAN+rVV10."}, {"quantity": "segregation energy to the third atomic layer (between the dimer rows)", "definition": "As for the value before, at this site.", "eV": {"r²SCAN+rVV10": -0.24}}, {"quantity": "segregation energy to the third atomic layer (under a dimer row)", "definition": "As for the value before, at this site.", "eV": {"r²SCAN+rVV10": -1.17, "HSE06-D3(BJ)": -1.19, "rev-vdW-DF2": -1.15, "RPBE": -1.14}, "agreement": "The slab's 3 methods with dispersion agree on the sign, and span 0.04 eV, or 3% of r²SCAN+rVV10's value. RPBE, without dispersion, has the same sign as r²SCAN+rVV10."}, {"quantity": "segregation energy to the fourth atomic layer (between the dimer rows)", "definition": "As for the value before, at this site.", "eV": {"r²SCAN+rVV10": -0.26, "HSE06-D3(BJ)": -0.16, "rev-vdW-DF2": -0.28, "RPBE": -0.32}, "agreement": "The slab's 3 methods with dispersion agree on the sign, and span 0.12 eV, or 46% of r²SCAN+rVV10's value. RPBE, without dispersion, has the same sign as r²SCAN+rVV10."}, {"quantity": "segregation energy to the fourth atomic layer (under a dimer row)", "definition": "As for the value before, at this site.", "eV": {"r²SCAN+rVV10": -2.16, "HSE06-D3(BJ)": -1.75, "rev-vdW-DF2": -1.7, "RPBE": -1.88}, "agreement": "The slab's 3 methods with dispersion agree on the sign, and span 0.46 eV, or 21% of r²SCAN+rVV10's value. RPBE, without dispersion, has the same sign as r²SCAN+rVV10."}, {"quantity": "segregation energy to the sixth atomic layer", "definition": "As for the value before, at this site.", "eV": {"r²SCAN+rVV10": -0.22, "rev-vdW-DF2": -0.24, "RPBE": -0.26}}], "notes": ["HSE06-D3(BJ)'s values are less sure, since the program warned of the state “S in the second atomic layer”, the state “S in the third atomic layer (between the dimer rows)”, the state “S in the third atomic layer (under a dimer row)”, the state “S in the fourth atomic layer (between the dimer rows)”, the state “S in the fourth atomic layer (under a dimer row)”, the state “S in the sixth atomic layer” and the state “S in the ninth atomic layer” (dispersion reference change, gap may close).", "rev-vdW-DF2's values are less sure, since the program warned of the state “S in the fourth atomic layer (between the dimer rows)” (unconfirmed state).", "RPBE's values are less sure, since the program warned of the state “S in the fourth atomic layer (between the dimer rows)” and the state “S in the sixth atomic layer” (unconfirmed state)."], "states": {"about": "All of these are r²SCAN+rVV10's, unless a key names another method. An atom's number is its place in the cell, and a bonded neighbour is any atom within about 1.3 times the sum of the covalent radii, which at a saddle can be a mere contact. Bader's charges are left out where their basins were doubtful, and on a slab with covalent bonds between like atoms, where their signs can mislead. Löwdin's are on another scale, and are too positive by the electrons that their orbitals miss, as their mean shows. Atoms' moments are Hirshfeld's. A slab's gap and edges are those of the whole thin slab at its k-points, surface states and underside included, so they aren't the material's own. Those points omit Γ, so they can overstate even the slab's gap, and serve only to compare states. The dipole is the whole cell's, and is positive where its positive end is on top.", "each": [{"state": "S in the top atomic layer", "formula": "Si₂₂₃H₃₂S", "forms_relaxed_by_dft": 2, "bonded_neighbours_Å": {"S11": "Si27 2.33, Si23 2.33, Si12 2.42"}, "loewdin_charges_e": {"S11": -0.14, "mean of all atoms": 0.04}, "gap_eV": {"r²SCAN+rVV10": 0.33, "HSE06-D3(BJ)": 0.68}, "band_edges_from_the_vacuum_eV": {"r²SCAN+rVV10": {"highest_filled": -5.23, "lowest_empty": -4.89}, "HSE06-D3(BJ)": {"highest_filled": -5.39, "lowest_empty": -4.7}}, "dipole_e_Å": -0.37, "positions_Å": "S11 8.61 7.92 23.94; Si12 11.00 7.92 24.36; Si23 8.10 5.93 22.82; Si27 8.10 9.90 22.82"}, {"state": "S in the second atomic layer", "formula": "Si₂₂₃H₃₂S", "forms_relaxed_by_dft": 5, "bonded_neighbours_Å": {"S23": "Si11 2.25, Si39 2.35, Si38 2.47"}, "loewdin_charges_e": {"S23": -0.17, "mean of all atoms": 0.04}, "moments_muB": {"cell": 0.0, "Si16": 0.55, "Si6": -0.16, "Si9": -0.15, "Si1": -0.15}, "gap_eV": {"r²SCAN+rVV10": 0.36, "HSE06-D3(BJ)": 0.49}, "band_edges_from_the_vacuum_eV": {"r²SCAN+rVV10": {"highest_filled": -5.02, "lowest_empty": -4.66}, "HSE06-D3(BJ)": {"highest_filled": -4.99, "lowest_empty": -4.5}}, "dipole_e_Å": -0.54, "positions_Å": "Si11 9.00 8.14 23.41; S23 8.08 6.22 22.66; Si38 5.87 6.03 21.59; Si39 10.01 6.15 21.31"}, {"state": "S in the third atomic layer (between the dimer rows)", "formula": "Si₂₂₃H₃₂S", "forms_relaxed_by_dft": 3, "bonded_neighbours_Å": {"S38": "Si23 2.35, Si54 2.37, Si58 2.39"}, "loewdin_charges_e": {"S38": -0.11, "mean of all atoms": 0.04}, "moments_muB": {"cell": 0.0, "Si13": -0.36, "Si22": 0.33, "Si14": 0.3, "Si9": 0.22}, "gap_eV": {"r²SCAN+rVV10": 0.32, "HSE06-D3(BJ)": 0.43}, "band_edges_from_the_vacuum_eV": {"r²SCAN+rVV10": {"highest_filled": -5.04, "lowest_empty": -4.72}, "HSE06-D3(BJ)": {"highest_filled": -5.01, "lowest_empty": -4.58}}, "dipole_e_Å": -0.47, "positions_Å": "Si23 8.18 5.82 22.77; S38 6.16 5.91 21.58; Si54 5.99 3.94 20.27; Si58 6.01 7.93 20.30"}, {"state": "S in the third atomic layer (under a dimer row)", "formula": "Si₂₂₃H₃₂S", "forms_relaxed_by_dft": 3, "bonded_neighbours_Å": {"S39": "Si59 2.33, Si55 2.33, Si24 2.43, Si23 2.43"}, "loewdin_charges_e": {"S39": 0.0, "mean of all atoms": 0.04}, "gap_eV": {"r²SCAN+rVV10": 0.2, "HSE06-D3(BJ)": 0.37}, "band_edges_from_the_vacuum_eV": {"r²SCAN+rVV10": {"highest_filled": -5.1, "lowest_empty": -4.91}, "HSE06-D3(BJ)": {"highest_filled": -5.11, "lowest_empty": -4.74}}, "dipole_e_Å": -0.46, "positions_Å": "Si23 8.09 6.02 22.82; Si24 11.70 5.86 22.82; S39 9.90 5.94 21.19; Si55 9.89 3.87 20.11; Si59 9.91 8.01 20.11"}, {"state": "S in the fourth atomic layer (between the dimer rows)", "formula": "Si₂₂₃H₃₂S", "forms_relaxed_by_dft": 3, "bonded_neighbours_Å": {"S58": "Si75 2.47, Si74 2.49, Si42 2.54, Si38 2.55"}, "loewdin_charges_e": {"S58": -0.08, "mean of all atoms": 0.04}, "moments_muB": {"cell": 0.0, "Si11": -0.18, "Si8": -0.16, "Si16": -0.16, "Si6": 0.15}, "gap_eV": {"r²SCAN+rVV10": 0.28, "HSE06-D3(BJ)": 0.4}, "band_edges_from_the_vacuum_eV": {"r²SCAN+rVV10": {"highest_filled": -5.13, "lowest_empty": -4.85}, "HSE06-D3(BJ)": {"highest_filled": -5.12, "lowest_empty": -4.71}}, "dipole_e_Å": -0.69, "positions_Å": "Si38 5.93 5.84 21.77; Si42 5.93 10.00 21.77; S58 5.95 7.92 20.30; Si74 3.95 7.92 18.82; Si75 7.94 7.92 18.85"}, {"state": "S in the fourth atomic layer (under a dimer row)", "formula": "Si₂₂₃H₃₂S", "forms_relaxed_by_dft": 3, "bonded_neighbours_Å": {"S59": "Si75 2.24, Si76 2.24"}, "loewdin_charges_e": {"S59": -0.29, "mean of all atoms": 0.04}, "moments_muB": {"cell": 0.0, "Si11": 0.43, "Si1": -0.15, "Si9": -0.15, "Si6": -0.15}, "gap_eV": {"r²SCAN+rVV10": 0.23, "HSE06-D3(BJ)": 0.36}, "band_edges_from_the_vacuum_eV": {"r²SCAN+rVV10": {"highest_filled": -4.92, "lowest_empty": -4.69}, "HSE06-D3(BJ)": {"highest_filled": -4.87, "lowest_empty": -4.51}}, "dipole_e_Å": -0.41, "positions_Å": "S59 9.91 7.92 20.05; Si75 7.99 7.92 18.90; Si76 11.83 7.92 18.91"}, {"state": "S in the sixth atomic layer", "formula": "Si₂₂₃H₃₂S", "forms_relaxed_by_dft": 3, "bonded_neighbours_Å": {"S87": "Si102 2.39, Si75 2.44, Si103 2.47, Si71 2.60"}, "loewdin_charges_e": {"S87": -0.07, "mean of all atoms": 0.04}, "moments_muB": {"cell": 0.0, "Si3": -0.15, "Si1": 0.14}, "gap_eV": {"r²SCAN+rVV10": 0.14, "HSE06-D3(BJ)": 0.24}, "band_edges_from_the_vacuum_eV": {"r²SCAN+rVV10": {"highest_filled": -5.11, "lowest_empty": -4.97}, "HSE06-D3(BJ)": {"highest_filled": -5.08, "lowest_empty": -4.85}}, "dipole_e_Å": -1.01, "positions_Å": "Si71 7.87 3.82 18.99; Si75 7.89 7.98 18.93; S87 7.86 5.98 17.53; Si102 5.90 5.95 16.17; Si103 9.96 5.95 16.23"}, {"state": "S in the ninth atomic layer", "formula": "Si₂₂₃H₃₂S", "forms_relaxed_by_dft": 3, "bonded_neighbours_Å": {"S139": "Si122 2.35, Si151 2.39, Si155 2.39"}, "loewdin_charges_e": {"S139": -0.11, "mean of all atoms": 0.04}, "moments_muB": {"cell": 0.0, "Si123": -0.32}, "gap_eV": {"r²SCAN+rVV10": 0.12, "HSE06-D3(BJ)": 0.15}, "band_edges_from_the_vacuum_eV": {"r²SCAN+rVV10": {"highest_filled": -5.06, "lowest_empty": -4.94}, "HSE06-D3(BJ)": {"highest_filled": -4.96, "lowest_empty": -4.81}}, "dipole_e_Å": -1.06, "positions_Å": "Si122 5.87 7.92 14.86; S139 7.78 7.92 13.50; Si151 7.88 5.90 12.21; Si155 7.88 9.93 12.21"}]}, "notes_on_the_results": {"doubts": ["In at least one state a bare dimer is flat, with opposed spins, where the clean face's are buckled. ", "As DFT relaxed the state “S in the second atomic layer”, Si4–Si35, Si7–Si20 and Si7–Si55 formed, and Si7–S23 and Si35–Si55 parted.", "As DFT relaxed the state “S in the third atomic layer (between the dimer rows)”, Si22–S38 parted.", "As DFT relaxed the state “S in the fourth atomic layer (under a dimer row)”, Si7–Si39 and Si15–Si43 formed, and Si39–S59 and Si43–S59 parted.", "The slab is bonded otherwise in the state “S in the second atomic layer” than in “S in the ninth atomic layer” (Si3–Si35, Si7–Si20 and Si7–Si55 formed, and Si7–S23 and Si35–Si55 parted), so the energy between them includes that rebuilding.", "The slab is bonded otherwise in the state “S in the third atomic layer (between the dimer rows)” than in “S in the ninth atomic layer” (Si22–S38 parted), so the energy between them includes that rebuilding.", "The slab is bonded otherwise in the state “S in the fourth atomic layer (under a dimer row)” than in “S in the ninth atomic layer” (Si8–Si39 and Si16–Si43 formed, and Si39–S59 and Si43–S59 parted), so the energy between them includes that rebuilding.", "In the state “S in the ninth atomic layer”, Si123–S139 has opened to 2.91 Å, so the dopant doesn't have all of that site's bonds.", "In the deep reference the dopant's carrier lies mostly on atoms of the surface. So that is no neutral dopant in the bulk, and each value depends on the reference's depth, through the two charges' attraction.", "The program warned of the electronic state or energy of the state “S in the fourth atomic layer (between the dimer rows)” (unconfirmed state).", "The program warned of the electronic state or energy of the state “S in the sixth atomic layer” (unconfirmed state)."]}, "run_times": ["r²SCAN+rVV10 relaxation in our DFT code, with the learned potential PET-MAD choosing the steps, 41 runs (256 atoms): 152 to 1,773 s each on 16 vCPUs (AMD EPYC, Intel Xeon).", "r²SCAN+rVV10 single point in our DFT code, with a search for lower electronic states, 41 runs (256 atoms): 479 to 4,712 s each on 16 vCPUs (AMD EPYC, Intel Xeon, Intel Xeon 6975P-C).", "rev-vdW-DF2 single point in our DFT code, with a search for lower electronic states, 8 runs (256 atoms): 470 to 1,569 s each on 16 vCPUs (AMD EPYC, Intel Xeon, Intel Xeon Platinum 8488C).", "RPBE single point in our DFT code, with a search for lower electronic states, 8 runs (256 atoms): 311 to 1,531 s each on 16 vCPUs (AMD EPYC, Intel Xeon, Intel Xeon 6975P-C).", "HSE06-D3(BJ) single point in our DFT code, with a search for lower electronic states, 8 runs (256 atoms): 39 to 50 s each on one H100."]}